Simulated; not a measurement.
{"formula": "K4P2Se6·4H2O", "space_group": "Cmce", "property": "orbital make-up of the electronic states", "method": {"name": "r²SCAN, with Löwdin's projections of the states", "program": "our DFT code", "known_error": "In our tests on 61 crystals, our DFT code and VASP agreed within 0.05 eV on a centre and 1 point on a share nine times in ten, but another choice of orbitals often changes a share by 10 to 60% of itself, and typically moves a centre by 0.1 eV, or by 0.3 for an early metal's d and 0.7 for a metal's p."}, "notes": ["Our DFT code projects the states on free atoms' orbitals, made orthogonal by Löwdin's method, and our own script averages over energy, so counts and shares are approximate.", "A shell's centre is the mean energy of the middle 80% of its filled states, over all its element's atoms, and its marks are the means around their 10% and 90% points. Its count includes its share of the bonds, so a formally empty shell has one too.", "What a shell has below the lowest energy that is counted, as in the 2s bands of N, O and F, is left out, so its count can be short.", "Energies are from the valence-band top, and states are counted down to −12 eV, or −17 for K 3p. A shell may have gaps between its marks, so its centre is a mean and needn't be a level. Weight in a distant band can pull a mark far out, and the centre too.", "The shares of the highest filled and the lowest empty state are means over any states that are degenerate with them. Those within 0.3 eV can differ, since a flatter band nearby can outweigh that state.", "These states are calculated without spin–orbit coupling, which would split Se 4p.", "The remaining notes are on the crystal's structure and ground state.", "The gap in r²SCAN is typically 20 to 30% too narrow, by our tests."], "caution": "Some of these results are doubtful; see the notes after them.", "structure": {"cell": {"a": 11.804, "b": 12.677, "c": 11.904}, "sites": [["K", "8e", 0.25, 0.1599, 0.25], ["K", "8f", 0, 0.0345, 0.6399], ["H", "16g", 0.1113, 0.1874, 0.477], ["H", "16g", 0.2059, 0.1059, 0.4966], ["P", "8f", 0, 0.0833, 0.9634], ["O", "16g", 0.1371, 0.1182, 0.452], ["Se", "8f", 0, 0.1892, 0.1089], ["Se", "16g", 0.1542, 0.0953, 0.8617]], "relaxed_in": "r²SCAN", "starting_structure": "a calculated one from the Materials Project"}, "values": {"filled_shells": {"K 3p": {"electrons_per_atom": 6.0, "centre_eV": -13.04, "lower_mark_eV": -13.2, "upper_mark_eV": -12.9}, "H 1s": {"electrons_per_atom": 0.4, "centre_eV": -8.06, "lower_mark_eV": -8.9, "upper_mark_eV": -4.2}, "P 3p": {"electrons_per_atom": 2.3, "centre_eV": -4.31, "lower_mark_eV": -6.3, "upper_mark_eV": -2.3}, "O 2p": {"electrons_per_atom": 5.0, "centre_eV": -5.33, "lower_mark_eV": -8.7, "upper_mark_eV": -3.1}, "Se 4p": {"electrons_per_atom": 4.6, "centre_eV": -1.44, "lower_mark_eV": -4.5, "upper_mark_eV": -0.2}}, "shares_within_0.3_eV_of_the_valence_band_top_percent": {"Se 4p": 96, "O 2p": 2, "H 1s": 1, "the rest": 1}, "shares_within_0.3_eV_of_the_conduction_band_bottom_percent": {"Se 4p": 54, "P 3p": 4, "the rest": 41}, "shares_of_the_highest_filled_state_percent": {"Se 4p": 98, "O 2p": 1, "the rest": 1}, "shares_of_the_lowest_empty_state_percent": {"Se 4p": 50, "P 3p": 2, "the rest": 47}}, "ground_state": {"method": "r²SCAN", "program": "our DFT code", "energy_above_hull_meV_per_atom": 0, "magnetic_order": "none"}, "notes_on_the_results": {"notes": ["The highest energy at which K 3p holds most of the states is −12.88 eV, and the next band begins 0.45 eV above that.", "The rest of the states lies in shells that aren't named, such as most elements' outer s, or in no orbital, as between the atoms. At the conduction-band bottom it is so large that the named shells are a poor description. Most metals' empty p shells aren't projected on, so their neighbours' counts and shares take in part of that weight."]}, "run_times": {"this_property": ["Our DFT code, r²SCAN single point with density of states (48 atoms, 3×3×3 k-mesh, 245-point k-mesh for the density of states): 1.7 min on 16 vCPUs (AMD EPYC)."]}}